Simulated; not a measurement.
{"material": "amorphous Ga₀.₆Zr₀.₄O₁.₇ on 4H-SiC", "family": "amorphous insulators on GaN and silicon carbide", "design": {"channel": "4H-SiC", "host": "Ga", "guest": "Zr", "share": 0.4, "nitrogen": 0}, "what": "one periodic stack of amorphous Ga₀.₆Zr₀.₄O₁.₇ and 4H-SiC(0001), with two interfaces", "formula": "Ga24Zr16C120H24O80Si120", "method": "Quenched from the melt with the learned potential PET-MAD, and partly relaxed in r²SCAN with the channel's inner planes held. The barriers use this stack's line-up, HSE06 edges for the channel, and dielectric-dependent PBE0 edges for the vibrating glass. The channel is two mirrored halves, whose backs are capped with hydrogen and face each other across a gap.", "check_against_measurements": {"summary": "Barriers for holes were compared with 18 photoemission values from three groups, mostly of simple oxides on GaN. A change of insulator within one group's values was 0.63 eV off, against 1.03 eV for predicting no change, but among the metal oxides alone it was hardly better than predicting no change. Barriers for electrons failed the same check (1.6 eV off, no better than no change), and oxynitrides, the interface's own dipole and the other properties are unchecked.", "properties": {"barrier for holes": {"bar": "missed, with an error in a change of 0.63 eV, where 0.5 was allowed and predicting no change gives 1.03", "least_change_taken_as_resolved": "0.65 eV"}}, "failed": {"barrier for electrons": "an error in a change of 1.63 eV, against a bar of 0.50 and 1.60 for predicting no change"}}, "known_limit": "Against 12 measured cases on GaN and SiC, ten of this method's conduction edges were within about 0.8 eV, as often high as low. MgO's was about 3 eV too low, and that of an oxide of Al and Ti 1.5 eV too high. So a change in the barrier for electrons between insulators was no better than predicting none.", "caveats": ["By our own rule, a cell is partly crystallised if its cations' strongest Bragg peak is over half a perfect crystal's. Glassy ones have 0.15 to 0.4 of it, and some lie between.", "The hybrid's gaps of these glasses can miss those of real films by about 2 eV either way. Silica's is 9.9 eV against a measured 8.9 (Afanas'ev and Stesmans, 2000), and MgO's barriers on GaN are 2.3 eV for holes and 0.1 for electrons, against a measured 1.2 and 2.8 (Supardan and colleagues, 2019)."], "quench_ps": 14.1, "partly_crystallised": false, "strongest_bragg_peak_of_the_cations": 0.27, "barriers_ev": {"electrons": -0.264, "holes": 2.415}, "r2scan_gap_at_one_k_point_ev": 2.065, "largest_force_left_ev_angstrom": 0.034, "structure_from_learned_potential": {"lattice_angstrom": [[9.228, 5.328, 0.0], [-9.228, 5.328, 0.0], [0.0, 0.0, 45.379]], "sites_fractional": [["Si", 0.0031, 0.5027, 0.6041], ["Si", 0.1587, 0.8305, 0.6052], ["Si", 0.9952, 0.9982, 0.6032], ["Si", 0.1636, 0.3342, 0.6038], ["Si", 0.3325, 0.6722, 0.6041], ["Si", 0.3284, 0.1661, 0.6056], ["Si", 0.4983, 0.4991, 0.6045], ["Si", 0.6647, 0.8337, 0.6034], ["Si", 0.5042, 0.0081, 0.6058], ["Si", 0.6675, 0.3353, 0.6019], ["Si", 0.8275, 0.6644, 0.6015], ["Si", 0.833, 0.1683, 0.6028], ["C", 0.1654, 0.6695, 0.5898], ["C", 0.3303, 0.9991, 0.5923], ["C", 0.1635, 0.1667, 0.5904], ["C", 0.3318, 0.5018, 0.5913], ["C", 0.5002, 0.8381, 0.5907], ["C", 0.4969, 0.3316, 0.5903], ["C", 0.662, 0.6662, 0.5893], ["C", 0.8317, 0.0008, 0.5896], ["C", 0.6681, 0.1694, 0.5893], ["C", 0.8351, 0.5013, 0.5894], ["C", 0.9965, 0.8335, 0.5898], ["C", 0.9993, 0.3349, 0.5898], ["Si", 0.1664, 0.6675, 0.5485], ["Si", 0.3328, 0.9996, 0.5496], ["Si", 0.1663, 0.1667, 0.5486], ["Si", 0.333, 0.5003, 0.549], ["Si", 0.4999, 0.8344, 0.5489], ["Si", 0.4989, 0.3326, 0.5486], ["Si", 0.6653, 0.6664, 0.5481], ["Si", 0.8331, 0.0002, 0.5482], ["Si", 0.6667, 0.1667, 0.5481], ["Si", 0.8341, 0.5001, 0.5481], ["Si", 0.9999, 0.8336, 0.5482], ["Si", 0.9999, 0.3337, 0.5483], ["C", 0.1667, 0.5, 0.5347], ["C", 0.3333, 0.8333, 0.5347], ["C", 0.1667, 1.0, 0.5347], ["C", 0.3333, 0.3333, 0.5347], ["C", 0.5, 0.6667, 0.5347], ["C", 0.5, 0.1667, 0.5347], ["C", 0.6667, 0.5, 0.5347], ["C", 0.8333, 0.8333, 0.5347], ["C", 0.6667, 1.0, 0.5347], ["C", 0.8333, 0.3333, 0.5347], ["C", 0.0, 0.6667, 0.5347], ["C", 0.0, 0.1667, 0.5347], ["Si", 0.1667, 0.5, 0.4929], ["Si", 0.3333, 0.8333, 0.4929], ["Si", 0.1667, 1.0, 0.4929], ["Si", 0.3333, 0.3333, 0.4929], ["Si", 0.5, 0.6667, 0.4929], ["Si", 0.5, 0.1667, 0.4929], ["Si", 0.6667, 0.5, 0.4929], ["Si", 0.8333, 0.8333, 0.4929], ["Si", 0.6667, 1.0, 0.4929], ["Si", 0.8333, 0.3333, 0.4929], ["Si", 0.0, 0.6667, 0.4929], ["Si", 0.0, 0.1667, 0.4929], ["C", 0.1667, 0.6667, 0.479], ["C", 0.3333, 0.0, 0.479], ["C", 0.1667, 0.1667, 0.479], ["C", 0.3333, 0.5, 0.479], ["C", 0.5, 0.8333, 0.479], ["C", 0.5, 0.3333, 0.479], ["C", 0.6667, 0.6667, 0.479], ["C", 0.8333, 0.0, 0.479], ["C", 0.6667, 0.1667, 0.479], ["C", 0.8333, 0.5, 0.479], ["C", 0.0, 0.8333, 0.479], ["C", 0.0, 0.3333, 0.479], ["Si", 0.1667, 0.6667, 0.4374], ["Si", 0.3333, 0.0, 0.4374], ["Si", 0.1667, 0.1667, 0.4374], ["Si", 0.3333, 0.5, 0.4374], ["Si", 0.5, 0.8333, 0.4374], ["Si", 0.5, 0.3333, 0.4374], ["Si", 0.6667, 0.6667, 0.4374], ["Si", 0.8333, 0.0, 0.4374], ["Si", 0.6667, 0.1667, 0.4374], ["Si", 0.8333, 0.5, 0.4374], ["Si", 0.0, 0.8333, 0.4374], ["Si", 0.0, 0.3333, 0.4374], ["C", 1.0, 0.5, 0.4237], ["C", 0.1667, 0.8333, 0.4237], ["C", 0.0, 0.0, 0.4237], ["C", 0.1667, 0.3333, 0.4237], ["C", 0.3333, 0.6667, 0.4237], ["C", 0.3333, 0.1667, 0.4237], ["C", 0.5, 0.5, 0.4237], ["C", 0.6667, 0.8333, 0.4237], ["C", 0.5, 1.0, 0.4237], ["C", 0.6667, 0.3333, 0.4237], ["C", 0.8333, 0.6667, 0.4237], ["C", 0.8333, 0.1667, 0.4237], ["Si", 1.0, 0.5, 0.382], ["Si", 0.1667, 0.8333, 0.382], ["Si", 0.0, 0.0, 0.382], ["Si", 0.1667, 0.3333, 0.382], ["Si", 0.3333, 0.6667, 0.382], ["Si", 0.3333, 0.1667, 0.382], ["Si", 0.5, 0.5, 0.382], ["Si", 0.6667, 0.8333, 0.382], ["Si", 0.5, 1.0, 0.382], ["Si", 0.6667, 0.3333, 0.382], ["Si", 0.8333, 0.6667, 0.382], ["Si", 0.8333, 0.1667, 0.382], ["C", 0.1667, 0.6667, 0.3681], ["C", 0.3333, 0.0, 0.3681], ["C", 0.1667, 0.1667, 0.3681], ["C", 0.3333, 0.5, 0.3681], ["C", 0.5, 0.8333, 0.3681], ["C", 0.5, 0.3333, 0.3681], ["C", 0.6667, 0.6667, 0.3681], ["C", 0.8333, 0.0, 0.3681], ["C", 0.6667, 0.1667, 0.3681], ["C", 0.8333, 0.5, 0.3681], ["C", 0.0, 0.8333, 0.3681], ["C", 0.0, 0.3333, 0.3681], ["H", 0.1667, 0.6667, 0.3445], ["H", 0.3333, 0.0, 0.3445], ["H", 0.1667, 0.1667, 0.3445], ["H", 0.3333, 0.5, 0.3445], ["H", 0.5, 0.8333, 0.3445], ["H", 0.5, 0.3333, 0.3445], ["H", 0.6667, 0.6667, 0.3445], ["H", 0.8333, 0.0, 0.3445], ["H", 0.6667, 0.1667, 0.3445], ["H", 0.8333, 0.5, 0.3445], ["H", 0.0, 0.8333, 0.3445], ["H", 0.0, 0.3333, 0.3445], ["Si", 0.0021, 0.5021, 0.9989], ["Si", 0.1689, 0.8362, 0.0005], ["Si", 0.003, 0.0037, 0.999], ["Si", 0.1681, 0.3359, 0.0011], ["Si", 0.3387, 0.6708, 0.9999], ["Si", 0.3404, 0.1718, 0.0006], ["Si", 0.5015, 0.5038, 0.0006], ["Si", 0.6688, 0.8372, 0.9988], ["Si", 0.5086, 0.0018, 0.001], ["Si", 0.6701, 0.3411, 0.9988], ["Si", 0.8403, 0.6756, 0.9971], ["Si", 0.8388, 0.1712, 0.9994], ["C", 0.1694, 0.6691, 0.0132], ["C", 0.3387, 0.0031, 0.0136], ["C", 0.1704, 0.169, 0.0134], ["C", 0.3347, 0.5025, 0.0143], ["C", 0.5033, 0.835, 0.0147], ["C", 0.5035, 0.3379, 0.0143], ["C", 0.6706, 0.6701, 0.0126], ["C", 0.8368, 0.0031, 0.0134], ["C", 0.6719, 0.1731, 0.013], ["C", 0.8371, 0.5062, 0.0125], ["C", 0.0037, 0.8387, 0.0135], ["C", 0.0028, 0.3371, 0.0143], ["Si", 0.1669, 0.6668, 0.0551], ["Si", 0.3342, 0.0004, 0.0554], ["Si", 0.167, 0.1667, 0.0553], ["Si", 0.3335, 0.5005, 0.0556], ["Si", 0.5006, 0.8334, 0.0556], ["Si", 0.5008, 0.3342, 0.0556], ["Si", 0.6678, 0.6674, 0.0546], ["Si", 0.8339, 0.0003, 0.055], ["Si", 0.6679, 0.1681, 0.055], ["Si", 0.8339, 0.5013, 0.0546], ["Si", 1.0, 0.834, 0.0551], ["Si", 0.0002, 0.334, 0.0555], ["C", 0.1667, 0.5, 0.0692], ["C", 0.3333, 0.8333, 0.0692], ["C", 0.1667, 1.0, 0.0692], ["C", 0.3333, 0.3333, 0.0692], ["C", 0.5, 0.6667, 0.0692], ["C", 0.5, 0.1667, 0.0692], ["C", 0.6667, 0.5, 0.0692], ["C", 0.8333, 0.8333, 0.0692], ["C", 0.6667, 1.0, 0.0692], ["C", 0.8333, 0.3333, 0.0692], ["C", 0.0, 0.6667, 0.0692], ["C", 0.0, 0.1667, 0.0692], ["Si", 0.1667, 0.5, 0.111], ["Si", 0.3333, 0.8333, 0.111], ["Si", 0.1667, 1.0, 0.111], ["Si", 0.3333, 0.3333, 0.111], ["Si", 0.5, 0.6667, 0.111], ["Si", 0.5, 0.1667, 0.111], ["Si", 0.6667, 0.5, 0.111], ["Si", 0.8333, 0.8333, 0.111], ["Si", 0.6667, 1.0, 0.111], ["Si", 0.8333, 0.3333, 0.111], ["Si", 0.0, 0.6667, 0.111], ["Si", 0.0, 0.1667, 0.111], ["C", 0.1667, 0.6667, 0.1249], ["C", 0.3333, 0.0, 0.1249], ["C", 0.1667, 0.1667, 0.1249], ["C", 0.3333, 0.5, 0.1249], ["C", 0.5, 0.8333, 0.1249], ["C", 0.5, 0.3333, 0.1249], ["C", 0.6667, 0.6667, 0.1249], ["C", 0.8333, 0.0, 0.1249], ["C", 0.6667, 0.1667, 0.1249], ["C", 0.8333, 0.5, 0.1249], ["C", 0.0, 0.8333, 0.1249], ["C", 0.0, 0.3333, 0.1249], ["Si", 0.1667, 0.6667, 0.1665], ["Si", 0.3333, 0.0, 0.1665], ["Si", 0.1667, 0.1667, 0.1665], ["Si", 0.3333, 0.5, 0.1665], ["Si", 0.5, 0.8333, 0.1665], ["Si", 0.5, 0.3333, 0.1665], ["Si", 0.6667, 0.6667, 0.1665], ["Si", 0.8333, 0.0, 0.1665], ["Si", 0.6667, 0.1667, 0.1665], ["Si", 0.8333, 0.5, 0.1665], ["Si", 0.0, 0.8333, 0.1665], ["Si", 0.0, 0.3333, 0.1665], ["C", 1.0, 0.5, 0.1802], ["C", 0.1667, 0.8333, 0.1802], ["C", 0.0, 0.0, 0.1802], ["C", 0.1667, 0.3333, 0.1802], ["C", 0.3333, 0.6667, 0.1802], ["C", 0.3333, 0.1667, 0.1802], ["C", 0.5, 0.5, 0.1802], ["C", 0.6667, 0.8333, 0.1802], ["C", 0.5, 1.0, 0.1802], ["C", 0.6667, 0.3333, 0.1802], ["C", 0.8333, 0.6667, 0.1802], ["C", 0.8333, 0.1667, 0.1802], ["Si", 1.0, 0.5, 0.2219], ["Si", 0.1667, 0.8333, 0.2219], ["Si", 0.0, 0.0, 0.2219], ["Si", 0.1667, 0.3333, 0.2219], ["Si", 0.3333, 0.6667, 0.2219], ["Si", 0.3333, 0.1667, 0.2219], ["Si", 0.5, 0.5, 0.2219], ["Si", 0.6667, 0.8333, 0.2219], ["Si", 0.5, 1.0, 0.2219], ["Si", 0.6667, 0.3333, 0.2219], ["Si", 0.8333, 0.6667, 0.2219], ["Si", 0.8333, 0.1667, 0.2219], ["C", 0.1667, 0.6667, 0.2358], ["C", 0.3333, 0.0, 0.2358], ["C", 0.1667, 0.1667, 0.2358], ["C", 0.3333, 0.5, 0.2358], ["C", 0.5, 0.8333, 0.2358], ["C", 0.5, 0.3333, 0.2358], ["C", 0.6667, 0.6667, 0.2358], ["C", 0.8333, 0.0, 0.2358], ["C", 0.6667, 0.1667, 0.2358], ["C", 0.8333, 0.5, 0.2358], ["C", 0.0, 0.8333, 0.2358], ["C", 0.0, 0.3333, 0.2358], ["H", 0.1667, 0.6667, 0.2594], ["H", 0.3333, 0.0, 0.2594], ["H", 0.1667, 0.1667, 0.2594], ["H", 0.3333, 0.5, 0.2594], ["H", 0.5, 0.8333, 0.2594], ["H", 0.5, 0.3333, 0.2594], ["H", 0.6667, 0.6667, 0.2594], ["H", 0.8333, 0.0, 0.2594], ["H", 0.6667, 0.1667, 0.2594], ["H", 0.8333, 0.5, 0.2594], ["H", 0.0, 0.8333, 0.2594], ["H", 0.0, 0.3333, 0.2594], ["O", 0.336, 0.4177, 0.8084], ["O", 0.8329, 0.3288, 0.6845], ["O", 0.1846, 0.1982, 0.8624], ["O", 0.7525, 0.017, 0.7962], ["O", 0.8623, 0.284, 0.7469], ["O", 0.1755, 0.0936, 0.6965], ["O", 0.4321, 0.3324, 0.7587], ["O", 0.8533, 0.1785, 0.9638], ["O", 0.0177, 0.6868, 0.9118], ["Zr", 0.5314, 0.9346, 0.7984], ["Ga", 0.7762, 0.8913, 0.8885], ["O", 0.9893, 0.993, 0.6405], ["Zr", 0.6605, 0.3531, 0.8685], ["O", 0.0213, 0.2488, 0.9069], ["O", 0.0193, 0.6694, 0.6929], ["Ga", 0.5802, 0.887, 0.9338], ["O", 0.3591, 0.1748, 0.964], ["Ga", 0.3221, 0.2601, 0.83], ["Zr", 0.9293, 0.7618, 0.6707], ["O", 0.5118, 0.9921, 0.9649], ["O", 0.3738, 0.7259, 0.7027], ["O", 0.347, 0.3878, 0.9158], ["Ga", 0.5757, 0.6021, 0.8841], ["Zr", 0.5833, 0.4848, 0.7275], ["Ga", 0.7474, 0.3134, 0.7749], ["O", 0.0483, 0.7033, 0.8284], ["O", 0.6748, 0.3421, 0.6381], ["O", 0.4979, 0.3099, 0.8442], ["O", 0.001, 0.4975, 0.9631], ["Ga", 0.9958, 0.1658, 0.944], ["O", 0.8293, 0.7626, 0.799], ["Ga", 0.13, 0.0025, 0.8812], ["O", 0.6422, 0.1459, 0.8648], ["O", 0.5566, 0.8938, 0.7551], ["Ga", 0.6537, 0.1929, 0.666], ["O", 0.2122, 0.5348, 0.9134], ["O", 0.1643, 0.3326, 0.9644], ["O", 0.6515, 0.0345, 0.692], ["Ga", 0.3014, 0.5317, 0.7122], ["O", 0.8774, 0.3343, 0.8046], ["O", 0.4305, 0.9021, 0.9117], ["O", 0.1458, 0.3197, 0.6406], ["Ga", 0.2917, 0.3827, 0.7689], ["O", 0.4037, 0.5232, 0.8643], ["O", 0.8654, 0.8815, 0.6928], ["Zr", 0.3534, 0.6043, 0.8295], ["O", 0.5733, 0.1556, 0.7865], ["O", 0.3035, 0.552, 0.7533], ["O", 0.4811, 0.4921, 0.9643], ["Ga", 0.3517, 0.1033, 0.6966], ["O", 0.5022, 0.4937, 0.6401], ["Ga", 0.8668, 0.7185, 0.8359], ["O", 0.733, 0.5541, 0.6918], ["O", 0.3491, 0.6671, 0.964], ["Zr", 0.2264, 0.8929, 0.823], ["O", 0.6356, 0.4788, 0.8999], ["Zr", 0.3496, 0.9976, 0.9405], ["Zr", 0.9315, 0.1817, 0.7759], ["Ga", 0.8293, 0.1795, 0.8864], ["O", 0.7331, 0.7319, 0.8606], ["O", 0.6371, 0.6686, 0.7438], ["O", 0.2949, 0.9953, 0.8623], ["O", 0.5292, 0.7387, 0.8028], ["Zr", 0.5096, 0.3523, 0.9351], ["O", 0.947, 0.9151, 0.903], ["Ga", 0.1473, 0.1617, 0.6595], ["O", 0.0571, 0.5977, 0.7475], ["O", 0.0235, 0.5044, 0.64], ["O", 0.1891, 0.9848, 0.9172], ["O", 0.3894, 0.8396, 0.8346], ["Ga", 0.0046, 0.0865, 0.8394], ["O", 0.3078, 0.166, 0.6416], ["Ga", 0.6031, 0.436, 0.6625], ["O", 0.6785, 0.8458, 0.6392], ["Zr", 0.7919, 0.9898, 0.6695], ["O", 0.4074, 0.4473, 0.704], ["O", 0.8586, 0.6993, 0.9617], ["O", 0.7339, 0.4364, 0.748], ["O", 0.992, 0.1727, 0.6855], ["O", 0.8124, 0.6529, 0.6372], ["Ga", 0.4115, 0.1563, 0.7707], ["O", 0.3273, 0.6876, 0.6395], ["Ga", 0.2137, 0.6542, 0.7694], ["O", 0.286, 0.1008, 0.8031], ["Ga", 0.2114, 0.3855, 0.8873], ["O", 0.0654, 0.1942, 0.8071], ["O", 0.1742, 0.5657, 0.8056], ["Ga", 0.3143, 0.5006, 0.9444], ["O", 0.0345, 0.926, 0.843], ["Zr", 0.9082, 0.4749, 0.7195], ["O", 0.4067, 0.0713, 0.7347], ["O", 0.8794, 0.3788, 0.8826], ["Ga", 0.9995, 0.3469, 0.6647], ["Ga", 0.9988, 0.8282, 0.9353], ["O", 0.3229, 0.9217, 0.6874], ["O", 0.128, 0.4894, 0.693], ["Ga", 0.0354, 0.1042, 0.7208], ["Zr", 0.4789, 0.9283, 0.7186], ["O", 0.7431, 0.0271, 0.9124], ["O", 0.8379, 0.1702, 0.6396], ["O", 0.8044, 0.5129, 0.8421], ["O", 0.1251, 0.2549, 0.7485], ["O", 0.0095, 0.0131, 0.9621], ["Zr", 0.0174, 0.5134, 0.92], ["O", 0.5305, 0.2593, 0.6866], ["O", 0.595, 0.7537, 0.906], ["O", 0.486, 0.1819, 0.9094], ["O", 0.1258, 0.81, 0.6415], ["O", 0.1719, 0.8471, 0.9643], ["Zr", 0.7249, 0.8215, 0.7741], ["Zr", 0.9921, 0.4879, 0.8349], ["O", 0.6579, 0.3538, 0.9631], ["O", 0.6646, 0.8416, 0.9636], ["O", 0.529, 0.0394, 0.6408], ["O", 0.3073, 0.853, 0.7818], ["Zr", 0.2127, 0.7092, 0.6715], ["Ga", 0.4638, 0.028, 0.8811], ["O", 0.8926, 0.0021, 0.7491], ["O", 0.1443, 0.4616, 0.8558], ["O", 0.8462, 0.051, 0.8598]]}, "structure_after_r2scan": {"lattice_angstrom": [[9.228, 5.328, 0.0], [-9.228, 5.328, 0.0], [0.0, 0.0, 45.379]], "sites_fractional": [["Si", 0.0021, 0.4995, 0.6043], ["Si", 0.1614, 0.829, 0.6044], ["Si", 0.9957, 0.9962, 0.6026], ["Si", 0.1629, 0.3315, 0.6039], ["Si", 0.3323, 0.6684, 0.6041], ["Si", 0.3275, 0.1642, 0.6054], ["Si", 0.4987, 0.4966, 0.6052], ["Si", 0.6637, 0.8305, 0.6031], ["Si", 0.5027, 0.0041, 0.6054], ["Si", 0.6659, 0.3322, 0.6027], ["Si", 0.8288, 0.6639, 0.6029], ["Si", 0.8319, 0.1652, 0.6025], ["C", 0.1652, 0.6662, 0.5898], ["C", 0.3308, 0.9981, 0.592], ["C", 0.1633, 0.165, 0.5902], ["C", 0.332, 0.4989, 0.5915], ["C", 0.499, 0.8348, 0.5906], ["C", 0.4966, 0.3296, 0.5906], ["C", 0.6627, 0.6636, 0.5899], ["C", 0.8311, 0.9982, 0.5895], ["C", 0.6672, 0.1672, 0.5895], ["C", 0.8339, 0.4995, 0.5904], ["C", 0.9971, 0.8312, 0.5898], ["C", 0.9984, 0.3323, 0.5898], ["Si", 0.1663, 0.6667, 0.5485], ["Si", 0.333, 0.9996, 0.5493], ["Si", 0.1662, 0.1664, 0.5485], ["Si", 0.3333, 0.4998, 0.549], ["Si", 0.4996, 0.8338, 0.5488], ["Si", 0.4989, 0.3324, 0.5488], ["Si", 0.6655, 0.6658, 0.5484], ["Si", 0.833, 0.9997, 0.548], ["Si", 0.6666, 0.1666, 0.5482], ["Si", 0.8338, 0.5, 0.5485], ["Si", 0.9996, 0.8329, 0.5482], ["Si", 0.9998, 0.3333, 0.5483], ["C", 0.1667, 0.5, 0.5347], ["C", 0.3333, 0.8333, 0.5347], ["C", 0.1667, 1.0, 0.5347], ["C", 0.3333, 0.3333, 0.5347], ["C", 0.5, 0.6667, 0.5347], ["C", 0.5, 0.1667, 0.5347], ["C", 0.6667, 0.5, 0.5347], ["C", 0.8333, 0.8333, 0.5347], ["C", 0.6667, 1.0, 0.5347], ["C", 0.8333, 0.3333, 0.5347], ["C", 0.0, 0.6667, 0.5347], ["C", 0.0, 0.1667, 0.5347], ["Si", 0.1667, 0.5, 0.4929], ["Si", 0.3333, 0.8333, 0.4929], ["Si", 0.1667, 1.0, 0.4929], ["Si", 0.3333, 0.3333, 0.4929], ["Si", 0.5, 0.6667, 0.4929], ["Si", 0.5, 0.1667, 0.4929], ["Si", 0.6667, 0.5, 0.4929], ["Si", 0.8333, 0.8333, 0.4929], ["Si", 0.6667, 1.0, 0.4929], ["Si", 0.8333, 0.3333, 0.4929], ["Si", 0.0, 0.6667, 0.4929], ["Si", 0.0, 0.1667, 0.4929], ["C", 0.1667, 0.6667, 0.479], ["C", 0.3333, 0.0, 0.479], ["C", 0.1667, 0.1667, 0.479], ["C", 0.3333, 0.5, 0.479], ["C", 0.5, 0.8333, 0.479], ["C", 0.5, 0.3333, 0.479], ["C", 0.6667, 0.6667, 0.479], ["C", 0.8333, 0.0, 0.479], ["C", 0.6667, 0.1667, 0.479], ["C", 0.8333, 0.5, 0.479], ["C", 0.0, 0.8333, 0.479], ["C", 0.0, 0.3333, 0.479], ["Si", 0.1667, 0.6667, 0.4374], ["Si", 0.3333, 0.0, 0.4374], ["Si", 0.1667, 0.1667, 0.4374], ["Si", 0.3333, 0.5, 0.4374], ["Si", 0.5, 0.8333, 0.4374], ["Si", 0.5, 0.3333, 0.4374], ["Si", 0.6667, 0.6667, 0.4374], ["Si", 0.8333, 0.0, 0.4374], ["Si", 0.6667, 0.1667, 0.4374], ["Si", 0.8333, 0.5, 0.4374], ["Si", 0.0, 0.8333, 0.4374], ["Si", 0.0, 0.3333, 0.4374], ["C", 1.0, 0.5, 0.4237], ["C", 0.1667, 0.8333, 0.4237], ["C", 0.0, 0.0, 0.4237], ["C", 0.1667, 0.3333, 0.4237], ["C", 0.3333, 0.6667, 0.4237], ["C", 0.3333, 0.1667, 0.4237], ["C", 0.5, 0.5, 0.4237], ["C", 0.6667, 0.8333, 0.4237], ["C", 0.5, 1.0, 0.4237], ["C", 0.6667, 0.3333, 0.4237], ["C", 0.8333, 0.6667, 0.4237], ["C", 0.8333, 0.1667, 0.4237], ["Si", 1.0, 0.5, 0.382], ["Si", 0.1667, 0.8333, 0.382], ["Si", 0.0, 0.0, 0.382], ["Si", 0.1667, 0.3333, 0.382], ["Si", 0.3333, 0.6667, 0.382], ["Si", 0.3333, 0.1667, 0.382], ["Si", 0.5, 0.5, 0.382], ["Si", 0.6667, 0.8333, 0.382], ["Si", 0.5, 1.0, 0.382], ["Si", 0.6667, 0.3333, 0.382], ["Si", 0.8333, 0.6667, 0.382], ["Si", 0.8333, 0.1667, 0.382], ["C", 0.1667, 0.6667, 0.3681], ["C", 0.3333, 0.0, 0.3681], ["C", 0.1667, 0.1667, 0.3681], ["C", 0.3333, 0.5, 0.3681], ["C", 0.5, 0.8333, 0.3681], ["C", 0.5, 0.3333, 0.3681], ["C", 0.6667, 0.6667, 0.3681], ["C", 0.8333, 0.0, 0.3681], ["C", 0.6667, 0.1667, 0.3681], ["C", 0.8333, 0.5, 0.3681], ["C", 0.0, 0.8333, 0.3681], ["C", 0.0, 0.3333, 0.3681], ["H", 0.1667, 0.6667, 0.3445], ["H", 0.3333, 0.0, 0.3445], ["H", 0.1667, 0.1667, 0.3445], ["H", 0.3333, 0.5, 0.3445], ["H", 0.5, 0.8333, 0.3445], ["H", 0.5, 0.3333, 0.3445], ["H", 0.6667, 0.6667, 0.3445], ["H", 0.8333, 0.0, 0.3445], ["H", 0.6667, 0.1667, 0.3445], ["H", 0.8333, 0.5, 0.3445], ["H", 0.0, 0.8333, 0.3445], ["H", 0.0, 0.3333, 0.3445], ["Si", 0.0003, 0.4992, 0.9996], ["Si", 0.1655, 0.832, 0.001], ["Si", 0.001, 0.0008, 0.9993], ["Si", 0.1659, 0.3331, 0.0014], ["Si", 0.3373, 0.668, 0.9999], ["Si", 0.337, 0.168, 0.0009], ["Si", 0.4994, 0.5005, 0.0006], ["Si", 0.667, 0.8342, 0.9992], ["Si", 0.5058, 0.9986, 0.0012], ["Si", 0.6679, 0.3375, 0.999], ["Si", 0.8378, 0.6721, 0.9976], ["Si", 0.8363, 0.1684, 0.9995], ["C", 0.1682, 0.6663, 0.0132], ["C", 0.336, 0.9998, 0.0136], ["C", 0.1686, 0.1667, 0.0135], ["C", 0.3332, 0.5, 0.0142], ["C", 0.5016, 0.8325, 0.0147], ["C", 0.5013, 0.3348, 0.0142], ["C", 0.6685, 0.6671, 0.0126], ["C", 0.8348, 0.0006, 0.0135], ["C", 0.6696, 0.1701, 0.0129], ["C", 0.835, 0.503, 0.0126], ["C", 0.0013, 0.8356, 0.0137], ["C", 0.0008, 0.3343, 0.0144], ["Si", 0.1668, 0.6663, 0.0552], ["Si", 0.3337, 0.9998, 0.0555], ["Si", 0.1668, 0.1663, 0.0554], ["Si", 0.3331, 0.5001, 0.0556], ["Si", 0.5002, 0.8329, 0.0557], ["Si", 0.5004, 0.3337, 0.0556], ["Si", 0.6673, 0.6667, 0.0547], ["Si", 0.8335, 0.9999, 0.055], ["Si", 0.6676, 0.1676, 0.055], ["Si", 0.8334, 0.5006, 0.0547], ["Si", 0.9995, 0.8336, 0.0552], ["Si", 0.9998, 0.3335, 0.0556], ["C", 0.1667, 0.5, 0.0692], ["C", 0.3333, 0.8333, 0.0692], ["C", 0.1667, 1.0, 0.0692], ["C", 0.3333, 0.3333, 0.0692], ["C", 0.5, 0.6667, 0.0692], ["C", 0.5, 0.1667, 0.0692], ["C", 0.6667, 0.5, 0.0692], ["C", 0.8333, 0.8333, 0.0692], ["C", 0.6667, 1.0, 0.0692], ["C", 0.8333, 0.3333, 0.0692], ["C", 0.0, 0.6667, 0.0692], ["C", 0.0, 0.1667, 0.0692], ["Si", 0.1667, 0.5, 0.111], ["Si", 0.3333, 0.8333, 0.111], ["Si", 0.1667, 1.0, 0.111], ["Si", 0.3333, 0.3333, 0.111], ["Si", 0.5, 0.6667, 0.111], ["Si", 0.5, 0.1667, 0.111], ["Si", 0.6667, 0.5, 0.111], ["Si", 0.8333, 0.8333, 0.111], ["Si", 0.6667, 1.0, 0.111], ["Si", 0.8333, 0.3333, 0.111], ["Si", 0.0, 0.6667, 0.111], ["Si", 0.0, 0.1667, 0.111], ["C", 0.1667, 0.6667, 0.1249], ["C", 0.3333, 0.0, 0.1249], ["C", 0.1667, 0.1667, 0.1249], ["C", 0.3333, 0.5, 0.1249], ["C", 0.5, 0.8333, 0.1249], ["C", 0.5, 0.3333, 0.1249], ["C", 0.6667, 0.6667, 0.1249], ["C", 0.8333, 0.0, 0.1249], ["C", 0.6667, 0.1667, 0.1249], ["C", 0.8333, 0.5, 0.1249], ["C", 0.0, 0.8333, 0.1249], ["C", 0.0, 0.3333, 0.1249], ["Si", 0.1667, 0.6667, 0.1665], ["Si", 0.3333, 0.0, 0.1665], ["Si", 0.1667, 0.1667, 0.1665], ["Si", 0.3333, 0.5, 0.1665], ["Si", 0.5, 0.8333, 0.1665], ["Si", 0.5, 0.3333, 0.1665], ["Si", 0.6667, 0.6667, 0.1665], ["Si", 0.8333, 0.0, 0.1665], ["Si", 0.6667, 0.1667, 0.1665], ["Si", 0.8333, 0.5, 0.1665], ["Si", 0.0, 0.8333, 0.1665], ["Si", 0.0, 0.3333, 0.1665], ["C", 1.0, 0.5, 0.1802], ["C", 0.1667, 0.8333, 0.1802], ["C", 0.0, 0.0, 0.1802], ["C", 0.1667, 0.3333, 0.1802], ["C", 0.3333, 0.6667, 0.1802], ["C", 0.3333, 0.1667, 0.1802], ["C", 0.5, 0.5, 0.1802], ["C", 0.6667, 0.8333, 0.1802], ["C", 0.5, 1.0, 0.1802], ["C", 0.6667, 0.3333, 0.1802], ["C", 0.8333, 0.6667, 0.1802], ["C", 0.8333, 0.1667, 0.1802], ["Si", 1.0, 0.5, 0.2219], ["Si", 0.1667, 0.8333, 0.2219], ["Si", 0.0, 0.0, 0.2219], ["Si", 0.1667, 0.3333, 0.2219], ["Si", 0.3333, 0.6667, 0.2219], ["Si", 0.3333, 0.1667, 0.2219], ["Si", 0.5, 0.5, 0.2219], ["Si", 0.6667, 0.8333, 0.2219], ["Si", 0.5, 1.0, 0.2219], ["Si", 0.6667, 0.3333, 0.2219], ["Si", 0.8333, 0.6667, 0.2219], ["Si", 0.8333, 0.1667, 0.2219], ["C", 0.1667, 0.6667, 0.2358], ["C", 0.3333, 0.0, 0.2358], ["C", 0.1667, 0.1667, 0.2358], ["C", 0.3333, 0.5, 0.2358], ["C", 0.5, 0.8333, 0.2358], ["C", 0.5, 0.3333, 0.2358], ["C", 0.6667, 0.6667, 0.2358], ["C", 0.8333, 0.0, 0.2358], ["C", 0.6667, 0.1667, 0.2358], ["C", 0.8333, 0.5, 0.2358], ["C", 0.0, 0.8333, 0.2358], ["C", 0.0, 0.3333, 0.2358], ["H", 0.1667, 0.6667, 0.2594], ["H", 0.3333, 0.0, 0.2594], ["H", 0.1667, 0.1667, 0.2594], ["H", 0.3333, 0.5, 0.2594], ["H", 0.5, 0.8333, 0.2594], ["H", 0.5, 0.3333, 0.2594], ["H", 0.6667, 0.6667, 0.2594], ["H", 0.8333, 0.0, 0.2594], ["H", 0.6667, 0.1667, 0.2594], ["H", 0.8333, 0.5, 0.2594], ["H", 0.0, 0.8333, 0.2594], ["H", 0.0, 0.3333, 0.2594], ["O", 0.3152, 0.3842, 0.808], ["O", 0.8213, 0.3087, 0.6849], ["O", 0.1684, 0.168, 0.8615], ["O", 0.7311, 0.983, 0.7959], ["O", 0.8434, 0.2594, 0.7471], ["O", 0.1532, 0.0502, 0.6941], ["O", 0.4026, 0.2932, 0.7588], ["O", 0.8497, 0.1754, 0.9637], ["O", 0.0013, 0.6619, 0.9118], ["Zr", 0.5105, 0.9034, 0.7981], ["Ga", 0.7639, 0.8696, 0.8895], ["O", 0.9906, 0.9897, 0.6399], ["Zr", 0.6423, 0.3266, 0.8693], ["O", 0.0122, 0.2338, 0.9073], ["O", 0.0039, 0.6565, 0.6911], ["Ga", 0.5676, 0.8689, 0.9346], ["O", 0.3522, 0.1664, 0.964], ["Ga", 0.3059, 0.2291, 0.8299], ["Zr", 0.9621, 0.788, 0.6685], ["O", 0.5064, 0.9862, 0.965], ["O", 0.3598, 0.6963, 0.7031], ["O", 0.3391, 0.3782, 0.9159], ["Ga", 0.5595, 0.5811, 0.8843], ["Zr", 0.5554, 0.4481, 0.7287], ["Ga", 0.7285, 0.2853, 0.7753], ["O", 0.0292, 0.6741, 0.8292], ["O", 0.6684, 0.3327, 0.6391], ["O", 0.4804, 0.282, 0.8446], ["O", 0.9997, 0.4935, 0.9636], ["Ga", 0.9925, 0.1595, 0.9451], ["O", 0.8057, 0.7258, 0.799], ["Ga", 0.1148, 0.9763, 0.8806], ["O", 0.626, 0.1214, 0.8657], ["O", 0.5357, 0.8628, 0.7548], ["Ga", 0.642, 0.177, 0.6663], ["O", 0.2009, 0.5215, 0.9137], ["O", 0.1609, 0.3288, 0.9646], ["O", 0.6419, 0.0143, 0.6922], ["Ga", 0.2821, 0.5012, 0.7123], ["O", 0.8539, 0.3044, 0.8055], ["O", 0.4192, 0.8849, 0.9127], ["O", 0.1428, 0.3144, 0.6406], ["Ga", 0.2583, 0.3384, 0.7691], ["O", 0.3885, 0.5032, 0.8639], ["O", 0.8653, 0.8779, 0.6931], ["Zr", 0.3318, 0.5717, 0.8283], ["O", 0.5536, 0.1239, 0.7866], ["O", 0.2678, 0.5083, 0.7533], ["O", 0.4766, 0.4843, 0.9642], ["Ga", 0.3351, 0.0722, 0.6965], ["O", 0.5041, 0.49, 0.641], ["Ga", 0.8479, 0.6902, 0.8363], ["O", 0.7076, 0.507, 0.6957], ["O", 0.3494, 0.6637, 0.9638], ["Zr", 0.2075, 0.8612, 0.8231], ["O", 0.6228, 0.4597, 0.8995], ["Zr", 0.3419, 0.987, 0.9415], ["Zr", 0.9059, 0.1462, 0.7743], ["Ga", 0.8164, 0.1569, 0.8866], ["O", 0.7187, 0.7106, 0.8611], ["O", 0.6055, 0.6322, 0.7443], ["O", 0.2797, 0.9659, 0.862], ["O", 0.5087, 0.7075, 0.8024], ["Zr", 0.5022, 0.3415, 0.9359], ["O", 0.9356, 0.8919, 0.903], ["Ga", 0.1463, 0.1583, 0.6597], ["O", 0.0309, 0.5763, 0.7466], ["O", 0.0209, 0.4971, 0.6404], ["O", 0.1797, 0.9601, 0.9162], ["O", 0.3712, 0.8091, 0.8339], ["Ga", 0.989, 0.0604, 0.8387], ["O", 0.306, 0.1638, 0.6415], ["Ga", 0.5855, 0.4132, 0.6639], ["O", 0.6742, 0.8387, 0.639], ["Zr", 0.7855, 0.9814, 0.6687], ["O", 0.3807, 0.4088, 0.7036], ["O", 0.853, 0.6913, 0.9621], ["O", 0.7099, 0.4077, 0.7495], ["O", 0.9908, 0.1613, 0.6851], ["O", 0.8241, 0.6638, 0.6392], ["Ga", 0.3903, 0.1206, 0.7707], ["O", 0.326, 0.6774, 0.6397], ["Ga", 0.1848, 0.6205, 0.7688], ["O", 0.2674, 0.0687, 0.8033], ["Ga", 0.1997, 0.3722, 0.8882], ["O", 0.0417, 0.1662, 0.8059], ["O", 0.1498, 0.5339, 0.8051], ["Ga", 0.3107, 0.4952, 0.9445], ["O", 0.0162, 0.8977, 0.8426], ["Zr", 0.8792, 0.4592, 0.7182], ["O", 0.3881, 0.039, 0.7346], ["O", 0.8622, 0.3536, 0.883], ["Ga", 0.9894, 0.332, 0.6643], ["Ga", 0.9922, 0.8086, 0.935], ["O", 0.3096, 0.8925, 0.6876], ["O", 0.114, 0.4705, 0.6927], ["Ga", 0.0066, 0.0583, 0.7189], ["Zr", 0.4662, 0.9004, 0.718], ["O", 0.7321, 0.0066, 0.9127], ["O", 0.8352, 0.163, 0.6396], ["O", 0.7858, 0.4861, 0.8428], ["O", 0.0982, 0.2081, 0.7475], ["O", 0.0079, 0.0095, 0.9625], ["Zr", 0.0027, 0.4905, 0.9208], ["O", 0.5118, 0.2294, 0.6867], ["O", 0.5824, 0.7319, 0.9071], ["O", 0.4747, 0.1667, 0.9095], ["O", 0.1348, 0.809, 0.6408], ["O", 0.1648, 0.8375, 0.9646], ["Zr", 0.7018, 0.7864, 0.7742], ["Zr", 0.971, 0.4579, 0.8352], ["O", 0.6533, 0.3465, 0.963], ["O", 0.6617, 0.8357, 0.964], ["O", 0.5243, 0.0276, 0.6407], ["O", 0.2848, 0.8192, 0.7818], ["Zr", 0.2007, 0.682, 0.671], ["Ga", 0.4478, 0.0058, 0.8818], ["O", 0.8659, 0.9642, 0.7489], ["O", 0.1274, 0.4338, 0.8556], ["O", 0.8354, 0.0293, 0.8604]]}, "definitions": "The barrier for holes is the channel's valence edge less the insulator's, and that for electrons is the insulator's conduction edge less the channel's. By our own rule, the glass's valence edge passes over one filled level for every 20 anions, which in oxides usually puts it 0.2 to 0.7 eV under the highest, and with nitrogen can put it further. Its conduction edge passes over up to as many empty levels that are spread over fewer than ten atoms.", "run_times": ["r²SCAN and HSE06 on the channel's crystal (8 atoms): 8 s on 16 vCPUs (Intel Xeon).", "melt, quench and vibrations of the glass with PET-MAD, 6 runs (108 atoms): 845 to 2,530 s each on 4 vCPUs (AMD EPYC, Intel Xeon).", "r²SCAN relaxation of the glass in the DFT code, 6 runs (108 atoms): 100 to 278 s each on 16 vCPUs (AMD EPYC, Intel Xeon).", "levels of the glass in the DFT code, once with HSE06 and twice with dielectric-dependent PBE0, 6 runs (108 atoms): 224 to 487 s each on 16 vCPUs (AMD EPYC, Intel Xeon).", "melt and quench of the insulator on the channel with PET-MAD, 10 runs (288 atoms): 808 to 1,857 s each on 16 vCPUs (AMD EPYC, Intel Xeon).", "r²SCAN relaxation of the stack in the DFT code, 10 runs (384 atoms): 183 to 539 s each on 16 vCPUs (AMD EPYC, Intel Xeon)."]}